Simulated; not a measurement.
{"formula": "Tl2MnF5·H2O", "space_group": "Cmcm", "property": "surface energy and band edges", "of": {"face": "(2 0 1)", "terminations": ["Tl (out of TlH), with F at 1.12 Å, H (out of TlH) at 1.34 Å, FO at 1.72 Å, TlH at 2.07 Å and MnF2 at 2.74 Å beneath it as cut", "F, with Tl (out of TlH) at 0.92 Å, MnF2 at 1.62 Å, F at 2.04 Å, H (out of TlH) at 2.26 Å and FO at 2.64 Å beneath it as cut"]}, "method": {"name": "r²SCAN+U+rVV10 (U = 1.7 eV on Mn) on a slab", "program": "dft"}, "notes": ["The cut isn't flat, but goes round some atoms.", "The cut breaks 13.5 Tl–F (2.77 to 2.87 Å) and 1.3 Mn–F (2.10 Å) bonds per nm², besides 1.3 H–F (1.73 Å) contacts, for the two new faces together.", "The slab's two sides differ, so its energy and stress are their means, and any pair of numbers is in the order of the terminations.", "With a U, the d or f electrons at a face may have several states, and no other was sought.", "The slab is bare and stoichiometric. A learned potential (PET-OMat) chose its cut.", "The values leave out spin–orbit coupling.", "The remaining notes are on the crystal's structure and ground state.", "In our tests on five chlorides and bromides, the gap in r²SCAN with a U was up to 1.5 eV too narrow. We have tested no fluoride, whose gap may be several eV too narrow.", "r²SCAN+U+rVV10 can choose the wrong magnetic order, or give one to a crystal that really has none."], "caution": "Some of these results are doubtful; see the notes after them.", "values": {"mean_surface_energy_J_per_m2": null, "ionisation_energy_eV": null, "electron_affinity_eV": null}, "structure": {"cell": {"a": 9.336, "b": 7.719, "c": 8.394}, "sites": [["Tl", "8g", 0.2112, 0.293, 0.25], ["Mn", "4a", 0, 0, 0], ["O", "4c", 0, 0.5426, 0.25], ["H", "8f", 0, 0.3816, 0.6565], ["F", "4c", 0, -0.0048, 0.25], ["F", "8e", 0.1988, 0, 0], ["F", "8f", 0, 0.243, 0.005]], "relaxed_in": "r²SCAN+U+rVV10 (U = 1.7 eV on Mn)", "starting_structure": "a calculated one from the Materials Project", "slab": {"atoms": 110, "thickness_A": 20.4, "surface_cell": {"a": 7.72, "b": 10.35, "gamma": 111.9}}}, "ground_state": {"method": "r²SCAN+U+rVV10", "program": "dft", "energy_above_hull_meV_per_atom": 0, "magnetic_order": "antiferromagnetic"}, "notes_on_the_results": {"notes": ["As cut, the slab seems to have an electric field inside, from a polar cut or from charge that passes between its sides, and it wasn't relaxed. Another termination of this face needn't have one. Such a field tilts a slab's levels, and makes its energy depend on its thickness. So its figures are unreliable, and none is given as a value."], "on_the_method": {"known_error": "None applies, since it gives no value."}}, "run_times": {"this_property": ["The learned potential PET-OMat, first guess at the structure, which DFT may not use (22 atoms): 11 s on 4 vCPUs (AMD EPYC).", "The learned potential PET-OMat, screening and relaxations of candidate slabs, 4 runs (at most 96 atoms): from 2.2 min (1 face) to 15 min (12 faces) on 16 vCPUs, summing to 26 min.", "r²SCAN+U+rVV10 relaxation in a fixed cell, 11 runs (spin-polarised): from 31 s (22 atoms, 60 k-points, 5 steps) to 3.5 min (110 atoms, 6 k-points, cell with vacuum, 6 steps) on 16 vCPUs (AMD EPYC), summing to 19 min.", "r²SCAN+U+rVV10 single point, 21 runs (spin-polarised): from 10 s (22 atoms, 54 k-points) to 15 min (110 atoms, 42 k-points, cell with vacuum) on 16 vCPUs (AMD EPYC), summing to 54 min.", "r²SCAN+U+rVV10 single point with band energies, 5 runs (spin-polarised): from 8 s (22 atoms, 32 k-points, bands at 1 k-point) to 5.2 min (110 atoms, 9 k-points, bands at 17 k-points, cell with vacuum) on 16 vCPUs (AMD EPYC), summing to 16 min.", "HSE06 single point (22 atoms, 32 k-points, spin-polarised): 46 s on 16 vCPUs (AMD EPYC).", "HSE06 single point, unfinished, 2 runs (66 atoms, 4 k-points, spin-polarised, cell with vacuum): 10 to 20 h each on 16 vCPUs (AMD EPYC).", "HSE06 single point (44 atoms, 4 k-points, spin-polarised, cell with vacuum): 25 min on 16 vCPUs (AMD EPYC).", "HSE06 single point (66 atoms, 4 k-points, spin-polarised, cell with vacuum): 76 min on 32 vCPUs (Intel Xeon).", "Together these used 559 vCPU-hours.", "These runs were for 6 cuts of its faces together."]}}